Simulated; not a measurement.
{"formula": "Cs2NaSc3F12", "space_group": "R-3m", "property": "effective masses", "method": {"name": "r²SCAN without spin–orbit coupling or phonons, as the bare bands' conductivity masses, averaged over each edge's carriers at 300 K", "program": "The DFT code and BoltzTraP2 26.3.1"}, "notes": ["A carrier's mass is the harmonic mean over directions.", "The distance to the next band is the least at one k-point, among the states within 0.1 eV of the edge.", "Values are capped at 50 mₑ. A heavier mass is only rough, and the interpolation's noise can make it far too light.", "Coordinates of k are in the reciprocal axes of the conventional cell.", "The remaining notes are on the crystal's structure and ground state.", "The gap of a halide in r²SCAN is typically 25 to 35% too narrow, by our tests."], "caution": "Some of these results are doubtful; see the notes after them.", "values": {"electron_mass_mₑ": 5.2, "electron_masses_by_direction_mₑ": {"in the ab plane": 3.5, "along c": "over 50"}, "electron_density_of_states_mass_mₑ": 11, "effective_density_of_conduction_states_at_300_K_per_cm3": 9.4e+20, "conduction_bottom_at": "zone-boundary point k = (0, 0, 1.5)", "distance_to_the_next_conduction_band_eV": 0.0, "hole_mass_mₑ": 9.2, "hole_masses_by_direction_mₑ": {"in the ab plane": 20, "along c": 4.4}, "hole_density_of_states_mass_mₑ": 16, "effective_density_of_valence_states_at_300_K_per_cm3": 1.7e+21, "valence_top_at": "zone-boundary point k = (0, 0.5, 1)", "distance_to_the_next_valence_band_eV": 0.0}, "structure": {"cell": {"a": 7.749, "c": 18.716}, "sites": [["Cs", "6c", 0, 0, 0.368], ["Na", "3a", 0, 0, 0], ["Sc", "9d", 0.5, 0, 0.5], ["F", "18h", 0.1264, 0.8736, 0.1789], ["F", "18h", 0.1479, 0.8521, 0.9374]], "relaxed_in": "r²SCAN", "starting_structure": "a calculated one from the Alexandria database"}, "ground_state": {"method": "r²SCAN", "program": "dft", "energy_above_hull_meV_per_atom": 22, "magnetic_order": "none"}, "notes_on_the_results": {"notes": ["Electrons, whose edge lies at the zone-boundary point k = (0, 0, 1.5): 3.45 mₑ in the ab plane and 7100 along c, with a harmonic mean of 5.18. Their density-of-states mass, with all bands and valleys, is 11.2 mₑ. Two bands meet at the edge, to within 5 meV.", "HSE06 puts the conduction bottom at Γ, so the electrons' masses may differ from these."], "on_the_method": {"known_error": "We have no test on bands as narrow as its electrons' and holes', whose masses depend strongly on the functional, and whose real carriers often hop as small polarons."}}, "run_times": {"this_property": ["r²SCAN single point with band energies (18 atoms, 3×3×3 k-mesh, bands at 28 k-points): 23 s on 4 vCPUs (Intel Xeon).", "r²SCAN single point with band energies, 4 runs (18 atoms, 3×3×3 k-mesh): from 9 s (bands at 62 k-points) to 46 s (bands at 320 k-points) on 16 vCPUs, summing to 1.9 min.", "BoltzTraP2, band interpolation and Boltzmann transport (18 atoms, 18 bands, 229 irreducible k-points): 7 s on 4 vCPUs (AMD EPYC).", "Together these used 32 vCPU-minutes."]}}